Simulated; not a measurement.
{"material": "amorphous Si₀.₆La₀.₄O₁.₈ on InGaAs₂", "family": "amorphous insulators on silicon, germanium and other cubic channels", "design": {"channel": "InGaAs2", "host": "Si", "guest": "La", "share": 0.4, "nitrogen": 0}, "what": "one periodic stack of amorphous Si₀.₆La₀.₄O₁.₈ and InGaAs₂(001), with two interfaces", "formula": "Ga24In24La20As40O102Si30", "method": "A stack is periodic, with two abrupt interfaces on InGaAs₂(001), and has no native oxide, interlayer, hydrogen or fixed charge. Both of the channel's faces end in Ga and In. The insulator has just enough extra anions to take the electrons of the faces' cut bonds. The channel is an unstrained, ordered cell of eight atoms, and not a random alloy. The insulator was melted and quenched between the faces by the learned potential PET-MAD, with every mass set to 25 u, under restraints that keep the channel whole, its back bonds free of anions, the anions apart and the film unpolarised. Then r²SCAN relaxed it for up to about eight steps at one k-point, with the channel's inner planes held, and lined up the two sides by the potentials at their atoms. The insulator's edges are medians over 6 cells of the glass alone, which PET-MAD quenched and r²SCAN relaxed. They are from PBE0 with 1/ε∞ of exact exchange, in one snapshot of PET-MAD's zero-point and 300 K vibrations. The channel's edges are HSE06's at r²SCAN's lattice, with the valence edge raised as spin–orbit coupling raises r²SCAN's. The code is our DFT code, but for the channel's lattice and spin–orbit shift and the glass's ε∞, which are VASP's.", "check_against_measurements": {"summary": "This method failed its check, against internal photoemission from one group on 12 channels and photoemission from seven groups on silicon. Between channels, a change in the insulator's conduction edge over the channel's valence edge was 0.68 eV off (root mean square), where 0.5 was allowed and predicting no change gives 0.70. A change of insulator was 0.69 eV off for electrons, against 0.64, and 0.87 for holes, against 0.92. Without silica, both were about twice as far off as predicting no change. Against internal photoemission, the conduction edges of insulators other than silica lay 0.5 eV too low on silicon, on average, and 0.5 eV too high on germanium. Barriers for holes were 0.7 eV too high on average, and Al₂O₃'s and HfO₂'s on silicon 0.9 to 2.3 eV too high. Nine of the alloy channels weren't compared, SiGe among them. The channel's gap, which the barrier for electrons subtracts, is unchecked, as are the density, the permittivity and the bonds.", "properties": {}}, "caveats": ["The potential feels no long-range field, and it sets where the ions near the interface end up, and so the interface's dipole. Melting eight pairs again in r²SCAN moved their mean barriers by up to 0.7 eV, and the standard errors leave that out.", "A stack has a gap if r²SCAN gives it over 0.3 eV at its one k-point. The others are averaged in, and the mean is unsound if they are the majority.", "By our own rule, a cell is partly crystallised if its cations' strongest Bragg peak is over half a perfect crystal's. Glassy ones have 0.15 to 0.4 of it, and some lie between.", "The hybrid's gaps of these glasses can miss those of real films by about 2 eV either way. Silica's is 9.9 eV against a measured 8.9 (Afanas'ev and Stesmans, 2000)."], "this_stack": {"electron_barrier_ev": 4.012, "hole_barrier_ev": 2.822, "r2scan_gap_at_one_k_point_ev": 0.542}, "mean_of_all_stacks": {"electron_barrier_ev": 3.786, "hole_barrier_ev": 3.048, "percent_with_a_gap": 100.0}, "partly_crystallised": false, "strongest_bragg_peak_of_the_cations": 0.179, "mean_atom_of_the_channel_faces": {"bonds_to_insulator_anions": 2.188, "bonds_to_insulator_cations": 0.0, "bonds_along_the_face": 0.0, "share_with_under_four_bonds": 0.125}, "largest_force_left_ev_angstrom": 0.581, "quench_ps": 13.8, "structure_from_learned_potential": {"lattice_angstrom": [[11.782, 0.0, 0.0], [0.0, 11.782, 0.0], [0.0, 0.0, 32.552]], "sites_fractional": [["Ga", 0.0137, 0.0368, 0.4446], ["In", 0.2377, 0.2738, 0.4523], ["Ga", 0.0144, 0.5044, 0.4393], ["In", 0.3052, 0.7994, 0.4564], ["Ga", 0.4993, 0.0132, 0.444], ["In", 0.7182, 0.2175, 0.4662], ["Ga", 0.5263, 0.5084, 0.4514], ["In", 0.6978, 0.7591, 0.4659], ["As", 0.1208, 0.3781, 0.3962], ["As", 0.3769, 0.1432, 0.4067], ["As", 0.1302, 0.8832, 0.4112], ["As", 0.3957, 0.634, 0.4099], ["As", 0.623, 0.3631, 0.4098], ["As", 0.869, 0.1362, 0.4065], ["As", 0.6157, 0.8782, 0.4057], ["As", 0.8712, 0.6403, 0.4133], ["Ga", 0.9942, 0.2475, 0.3595], ["In", 0.2526, 0.0044, 0.3614], ["Ga", 0.0014, 0.7516, 0.3657], ["In", 0.263, 0.5138, 0.3606], ["Ga", 0.5028, 0.256, 0.3618], ["In", 0.7538, 0.0014, 0.3605], ["Ga", 0.5024, 0.7482, 0.3607], ["In", 0.7519, 0.5023, 0.3646], ["As", 0.1151, 0.125, 0.3167], ["As", 0.385, 0.375, 0.3167], ["As", 0.1151, 0.625, 0.3167], ["As", 0.385, 0.875, 0.3167], ["As", 0.6151, 0.125, 0.3167], ["As", 0.885, 0.375, 0.3167], ["As", 0.6151, 0.625, 0.3167], ["As", 0.885, 0.875, 0.3167], ["Ga", 0.0, 0.0, 0.2714], ["In", 0.25, 0.25, 0.2714], ["Ga", 0.0, 0.5, 0.2714], ["In", 0.25, 0.75, 0.2714], ["Ga", 0.5, 0.0, 0.2714], ["In", 0.75, 0.25, 0.2714], ["Ga", 0.5, 0.5, 0.2714], ["In", 0.75, 0.75, 0.2714], ["As", 0.1151, 0.375, 0.2262], ["As", 0.385, 0.125, 0.2262], ["As", 0.1151, 0.875, 0.2262], ["As", 0.385, 0.625, 0.2262], ["As", 0.6151, 0.375, 0.2262], ["As", 0.885, 0.125, 0.2262], ["As", 0.6151, 0.875, 0.2262], ["As", 0.885, 0.625, 0.2262], ["Ga", 0.0, 0.25, 0.181], ["In", 0.25, 0.0, 0.181], ["Ga", 0.0, 0.75, 0.181], ["In", 0.25, 0.5, 0.181], ["Ga", 0.5, 0.25, 0.181], ["In", 0.75, 0.0, 0.181], ["Ga", 0.5, 0.75, 0.181], ["In", 0.75, 0.5, 0.181], ["As", 0.1151, 0.125, 0.1357], ["As", 0.385, 0.375, 0.1357], ["As", 0.1151, 0.625, 0.1357], ["As", 0.385, 0.875, 0.1357], ["As", 0.6151, 0.125, 0.1357], ["As", 0.885, 0.375, 0.1357], ["As", 0.6151, 0.625, 0.1357], ["As", 0.885, 0.875, 0.1357], ["Ga", 0.9922, 0.0073, 0.0909], ["In", 0.2543, 0.2452, 0.0878], ["Ga", 0.0014, 0.4965, 0.0898], ["In", 0.2466, 0.753, 0.0925], ["Ga", 0.4966, 0.0014, 0.0896], ["In", 0.7628, 0.2356, 0.0892], ["Ga", 0.5052, 0.4915, 0.0938], ["In", 0.7519, 0.7498, 0.088], ["As", 0.1166, 0.3763, 0.042], ["As", 0.3935, 0.1268, 0.0423], ["As", 0.1104, 0.8805, 0.0505], ["As", 0.3816, 0.613, 0.0556], ["As", 0.6224, 0.3691, 0.0503], ["As", 0.8849, 0.1138, 0.0393], ["As", 0.6199, 0.8838, 0.0448], ["As", 0.8931, 0.6189, 0.0422], ["Ga", 0.0062, 0.2497, 0.9948], ["In", 0.2384, 0.0081, 0.0039], ["Ga", 0.0301, 0.7434, 0.0028], ["In", 0.2498, 0.5182, 0.0023], ["Ga", 0.5368, 0.2809, 0.9888], ["In", 0.7655, 0.9675, 0.9834], ["Ga", 0.4961, 0.7416, 0.0158], ["In", 0.7555, 0.4797, 0.001], ["O", 0.8787, 0.4105, 0.5706], ["O", 0.2638, 0.1469, 0.9218], ["O", 0.3987, 0.3188, 0.9042], ["O", 0.0753, 0.7523, 0.896], ["O", 0.8461, 0.7787, 0.7426], ["Si", 0.9462, 0.7406, 0.9109], ["Si", 0.5425, 0.0304, 0.8543], ["O", 0.4351, 0.6978, 0.7952], ["O", 0.6345, 0.8494, 0.7726], ["La", 0.4315, 0.9324, 0.6456], ["O", 0.1672, 0.5466, 0.5452], ["O", 0.4955, 0.0287, 0.7061], ["O", 0.8878, 0.789, 0.6465], ["Si", 0.5835, 0.6143, 0.9375], ["O", 0.1054, 0.1113, 0.979], ["O", 0.2726, 0.2071, 0.5152], ["Si", 0.7111, 0.755, 0.7495], ["O", 0.6955, 0.6413, 0.7781], ["Si", 0.5674, 0.6553, 0.6833], ["O", 0.3934, 0.4485, 0.6697], ["O", 0.5246, 0.0893, 0.6163], ["O", 0.0339, 0.0189, 0.7852], ["O", 0.4397, 0.096, 0.8812], ["O", 0.0677, 0.2757, 0.9378], ["O", 0.0683, 0.0686, 0.895], ["O", 0.27, 0.4798, 0.9395], ["O", 0.9829, 0.9663, 0.4924], ["Si", 0.1372, 0.9663, 0.66], ["Si", 0.6623, 0.0835, 0.614], ["Si", 0.5361, 0.1505, 0.726], ["Si", 0.6986, 0.1643, 0.7955], ["O", 0.7161, 0.2104, 0.6218], ["La", 0.0319, 0.2988, 0.7135], ["O", 0.2157, 0.2269, 0.5908], ["O", 0.4696, 0.6655, 0.7192], ["La", 0.3261, 0.3375, 0.7336], ["La", 0.661, 0.4383, 0.7517], ["O", 0.2313, 0.8228, 0.8466], ["O", 0.57, 0.2642, 0.6986], ["O", 0.2612, 0.6384, 0.6465], ["O", 0.4621, 0.9474, 0.8272], ["O", 0.8623, 0.8176, 0.8837], ["O", 0.7418, 0.5732, 0.8565], ["O", 0.1522, 0.8268, 0.6444], ["O", 0.1883, 0.5899, 0.8601], ["La", 0.9081, 0.6166, 0.6897], ["O", 0.4805, 0.4504, 0.5043], ["O", 0.8521, 0.4905, 0.7413], ["O", 0.532, 0.7077, 0.6391], ["Si", 0.2254, 0.7467, 0.6766], ["O", 0.1523, 0.2876, 0.8504], ["O", 0.6428, 0.5921, 0.4745], ["O", 0.7936, 0.4904, 0.6406], ["Si", 0.2033, 0.5714, 0.4976], ["O", 0.7219, 0.2962, 0.7926], ["O", 0.0645, 0.6258, 0.7763], ["O", 0.6344, 0.5056, 0.5624], ["Si", 0.4137, 0.603, 0.76], ["O", 0.2906, 0.7218, 0.9143], ["Si", 0.1672, 0.3038, 0.6309], ["O", 0.7165, 0.5574, 0.9387], ["O", 0.3977, 0.5382, 0.5944], ["O", 0.1546, 0.3662, 0.7721], ["O", 0.6845, 0.3496, 0.5103], ["Si", 0.017, 0.9691, 0.54], ["La", 0.813, 0.8547, 0.5848], ["O", 0.9853, 0.2391, 0.7927], ["O", 0.2794, 0.5745, 0.7486], ["La", 0.8909, 0.2135, 0.5879], ["O", 0.5933, 0.0958, 0.48], ["Si", 0.1459, 0.0292, 0.7515], ["Si", 0.3989, 0.1847, 0.9173], ["O", 0.4242, 0.3895, 0.9819], ["O", 0.0683, 0.188, 0.4649], ["Si", 0.2663, 0.7799, 0.9582], ["Si", 0.1432, 0.5884, 0.7393], ["La", 0.8726, 0.9434, 0.6908], ["O", 0.1561, 0.1587, 0.739], ["O", 0.0004, 0.5468, 0.628], ["O", 0.581, 0.7189, 0.9074], ["O", 0.0162, 0.0153, 0.6465], ["O", 0.6659, 0.3292, 0.9572], ["La", 0.8031, 0.5244, 0.5157], ["Si", 0.3232, 0.5155, 0.6359], ["Si", 0.1226, 0.1488, 0.93], ["Si", 0.9362, 0.1173, 0.7781], ["O", 0.9998, 0.4323, 0.8297], ["O", 0.2209, 0.4299, 0.6175], ["La", 0.5967, 0.378, 0.6381], ["Si", 0.0798, 0.33, 0.8115], ["O", 0.3796, 0.7954, 0.985], ["Si", 0.8829, 0.5133, 0.604], ["La", 0.5166, 0.6879, 0.5649], ["O", 0.2518, 0.9822, 0.7782], ["La", 0.3197, 0.3945, 0.5498], ["O", 0.4671, 0.8704, 0.5757], ["O", 0.2144, 0.2805, 0.6757], ["O", 0.6495, 0.1124, 0.753], ["O", 0.2964, 0.6752, 0.5025], ["O", 0.0313, 0.2909, 0.6335], ["Si", 0.7912, 0.2993, 0.9382], ["Si", 0.7969, 0.5303, 0.898], ["La", 0.1035, 0.4432, 0.8927], ["O", 0.0983, 0.6077, 0.4689], ["Si", 0.9837, 0.2662, 0.494], ["O", 0.9194, 0.5988, 0.9051], ["Si", 0.199, 0.717, 0.8758], ["O", 0.0196, 0.84, 0.5572], ["O", 0.1316, 0.7008, 0.7084], ["O", 0.4665, 0.478, 0.7666], ["O", 0.9607, 0.3978, 0.4803], ["La", 0.8369, 0.014, 0.8828], ["O", 0.6413, 0.9535, 0.8748], ["O", 0.511, 0.3175, 0.567], ["O", 0.9178, 0.0266, 0.5669], ["O", 0.4801, 0.1655, 0.9562], ["O", 0.8714, 0.6272, 0.5735], ["O", 0.8098, 0.1735, 0.9216], ["O", 0.0598, 0.2583, 0.5378], ["O", 0.6985, 0.7658, 0.5294], ["O", 0.1169, 0.95, 0.7111], ["Si", 0.1703, 0.1748, 0.5466], ["La", 0.2364, 0.0043, 0.8515], ["Si", 0.5791, 0.4009, 0.5359], ["O", 0.4936, 0.5194, 0.9206], ["O", 0.1365, 0.0427, 0.5473], ["O", 0.5775, 0.6358, 0.9864], ["O", 0.2146, 0.9056, 0.953], ["O", 0.613, 0.526, 0.6855], ["O", 0.8215, 0.0923, 0.8068], ["La", 0.4292, 0.8899, 0.7591], ["O", 0.6132, 0.1337, 0.833], ["O", 0.8651, 0.2087, 0.5064], ["La", 0.8973, 0.5847, 0.8022], ["O", 0.8253, 0.3956, 0.9028], ["O", 0.3263, 0.8194, 0.6956], ["La", 0.4986, 0.0375, 0.542], ["O", 0.2547, 0.4458, 0.4833], ["O", 0.6695, 0.7376, 0.7013], ["Si", 0.3981, 0.4288, 0.935], ["O", 0.2558, 0.0191, 0.6467], ["O", 0.6843, 0.0395, 0.5669], ["O", 0.905, 0.1251, 0.7303], ["O", 0.9378, 0.7746, 0.9593], ["La", 0.5996, 0.7474, 0.8402], ["O", 0.1743, 0.6894, 0.983], ["O", 0.0896, 0.4921, 0.7096], ["O", 0.8726, 0.338, 0.978], ["O", 0.4358, 0.1932, 0.7562], ["O", 0.7277, 0.9881, 0.642], ["La", 0.0876, 0.681, 0.5888], ["O", 0.4157, 0.9242, 0.4812]]}, "structure_after_r2scan": {"lattice_angstrom": [[11.782, 0.0, 0.0], [0.0, 11.782, 0.0], [0.0, 0.0, 32.552]], "sites_fractional": [["Ga", 0.0176, 0.0368, 0.4443], ["In", 0.2375, 0.2805, 0.4523], ["Ga", 0.0106, 0.5018, 0.4348], ["In", 0.3008, 0.8028, 0.4567], ["Ga", 0.4977, 0.0178, 0.4419], ["In", 0.7147, 0.2244, 0.4661], ["Ga", 0.5302, 0.5173, 0.4519], ["In", 0.6744, 0.7762, 0.4706], ["As", 0.1214, 0.3753, 0.3941], ["As", 0.3754, 0.1491, 0.4066], ["As", 0.1294, 0.8828, 0.4099], ["As", 0.3968, 0.6382, 0.4102], ["As", 0.6218, 0.3673, 0.4099], ["As", 0.8702, 0.1368, 0.4067], ["As", 0.6143, 0.8807, 0.4041], ["As", 0.8719, 0.6421, 0.4111], ["Ga", 0.9935, 0.2452, 0.3594], ["In", 0.2537, 0.0058, 0.3619], ["Ga", 0.0022, 0.7511, 0.3652], ["In", 0.2647, 0.5155, 0.3615], ["Ga", 0.5038, 0.2574, 0.3618], ["In", 0.7556, 0.003, 0.3606], ["Ga", 0.5027, 0.749, 0.3606], ["In", 0.7527, 0.5031, 0.3647], ["As", 0.1151, 0.125, 0.3167], ["As", 0.385, 0.375, 0.3167], ["As", 0.1151, 0.625, 0.3167], ["As", 0.385, 0.875, 0.3167], ["As", 0.6151, 0.125, 0.3167], ["As", 0.885, 0.375, 0.3167], ["As", 0.6151, 0.625, 0.3167], ["As", 0.885, 0.875, 0.3167], ["Ga", 0.0, 0.0, 0.2714], ["In", 0.25, 0.25, 0.2714], ["Ga", 0.0, 0.5, 0.2714], ["In", 0.25, 0.75, 0.2714], ["Ga", 0.5, 0.0, 0.2714], ["In", 0.75, 0.25, 0.2714], ["Ga", 0.5, 0.5, 0.2714], ["In", 0.75, 0.75, 0.2714], ["As", 0.1151, 0.375, 0.2262], ["As", 0.385, 0.125, 0.2262], ["As", 0.1151, 0.875, 0.2262], ["As", 0.385, 0.625, 0.2262], ["As", 0.6151, 0.375, 0.2262], ["As", 0.885, 0.125, 0.2262], ["As", 0.6151, 0.875, 0.2262], ["As", 0.885, 0.625, 0.2262], ["Ga", 0.0, 0.25, 0.181], ["In", 0.25, 0.0, 0.181], ["Ga", 0.0, 0.75, 0.181], ["In", 0.25, 0.5, 0.181], ["Ga", 0.5, 0.25, 0.181], ["In", 0.75, 0.0, 0.181], ["Ga", 0.5, 0.75, 0.181], ["In", 0.75, 0.5, 0.181], ["As", 0.1151, 0.125, 0.1357], ["As", 0.385, 0.375, 0.1357], ["As", 0.1151, 0.625, 0.1357], ["As", 0.385, 0.875, 0.1357], ["As", 0.6151, 0.125, 0.1357], ["As", 0.885, 0.375, 0.1357], ["As", 0.6151, 0.625, 0.1357], ["As", 0.885, 0.875, 0.1357], ["Ga", 0.9979, 0.9993, 0.0921], ["In", 0.2537, 0.2474, 0.0878], ["Ga", 0.0013, 0.4965, 0.0896], ["In", 0.2452, 0.7551, 0.0919], ["Ga", 0.496, 0.0037, 0.0898], ["In", 0.7525, 0.2468, 0.0902], ["Ga", 0.5062, 0.4919, 0.0931], ["In", 0.7579, 0.7459, 0.0874], ["As", 0.1167, 0.3783, 0.0404], ["As", 0.391, 0.1254, 0.0417], ["As", 0.1122, 0.8826, 0.0472], ["As", 0.3853, 0.6187, 0.0546], ["As", 0.6131, 0.368, 0.0469], ["As", 0.9017, 0.1318, 0.0446], ["As", 0.6199, 0.879, 0.0417], ["As", 0.8972, 0.6176, 0.0404], ["Ga", 0.0092, 0.2586, 0.9902], ["In", 0.2349, 0.0145, 0.9991], ["Ga", 0.0338, 0.7417, 0.9997], ["In", 0.2519, 0.5228, 0.0026], ["Ga", 0.5115, 0.2563, 0.9898], ["In", 0.764, 0.0126, 0.0005], ["Ga", 0.4971, 0.7352, 0.0095], ["In", 0.7556, 0.4782, 0.0016], ["O", 0.8725, 0.4231, 0.5728], ["O", 0.2407, 0.1442, 0.9114], ["O", 0.3813, 0.3203, 0.9028], ["O", 0.0748, 0.6879, 0.8962], ["O", 0.8262, 0.8004, 0.7548], ["Si", 0.9434, 0.7085, 0.9093], ["Si", 0.526, 0.0323, 0.8508], ["O", 0.3996, 0.7051, 0.7952], ["O", 0.6056, 0.8647, 0.774], ["La", 0.3811, 0.9784, 0.6403], ["O", 0.1486, 0.541, 0.5392], ["O", 0.4747, 0.0247, 0.7021], ["O", 0.8516, 0.7986, 0.6565], ["Si", 0.5892, 0.5985, 0.9349], ["O", 0.0974, 0.1158, 0.9742], ["O", 0.2705, 0.2227, 0.5141], ["Si", 0.6935, 0.7672, 0.7599], ["O", 0.6756, 0.6701, 0.7952], ["Si", 0.5656, 0.6371, 0.6936], ["O", 0.3904, 0.4632, 0.6673], ["O", 0.5186, 0.0968, 0.6096], ["O", 0.0254, 0.0326, 0.7868], ["O", 0.4293, 0.1075, 0.876], ["O", 0.0562, 0.2804, 0.933], ["O", 0.0396, 0.0686, 0.892], ["O", 0.2687, 0.4857, 0.9403], ["O", 0.0081, 0.9605, 0.492], ["Si", 0.0916, 0.9663, 0.6596], ["Si", 0.6553, 0.0993, 0.6169], ["Si", 0.5196, 0.1438, 0.7227], ["Si", 0.6863, 0.1543, 0.7886], ["O", 0.7079, 0.2257, 0.6259], ["La", 0.0293, 0.3039, 0.7117], ["O", 0.2174, 0.2414, 0.5901], ["O", 0.454, 0.6653, 0.7221], ["La", 0.331, 0.3362, 0.7334], ["La", 0.6583, 0.4619, 0.7739], ["O", 0.1919, 0.8237, 0.8477], ["O", 0.5296, 0.2526, 0.6924], ["O", 0.2466, 0.648, 0.6467], ["O", 0.4387, 0.9426, 0.8289], ["O", 0.8782, 0.7946, 0.8783], ["O", 0.7413, 0.5157, 0.8515], ["O", 0.1279, 0.8316, 0.6449], ["O", 0.2251, 0.5841, 0.8544], ["La", 0.8779, 0.6269, 0.6929], ["O", 0.4836, 0.4561, 0.5031], ["O", 0.8301, 0.532, 0.7536], ["O", 0.5503, 0.6639, 0.6458], ["Si", 0.2098, 0.7566, 0.6761], ["O", 0.1449, 0.2901, 0.8473], ["O", 0.6509, 0.6023, 0.4726], ["O", 0.7749, 0.5132, 0.6398], ["Si", 0.1958, 0.5728, 0.4934], ["O", 0.7149, 0.2842, 0.7869], ["O", 0.063, 0.6414, 0.7804], ["O", 0.6396, 0.5239, 0.5585], ["Si", 0.39, 0.6032, 0.7619], ["O", 0.294, 0.7298, 0.9097], ["Si", 0.1623, 0.3157, 0.6296], ["O", 0.7082, 0.5186, 0.936], ["O", 0.3793, 0.5615, 0.5922], ["O", 0.1479, 0.3663, 0.7692], ["O", 0.6833, 0.3522, 0.5126], ["Si", 0.0337, 0.9744, 0.5401], ["La", 0.8332, 0.883, 0.5945], ["O", 0.9712, 0.2519, 0.793], ["O", 0.2625, 0.5681, 0.7457], ["La", 0.8771, 0.2215, 0.5847], ["O", 0.5982, 0.0935, 0.4774], ["Si", 0.1281, 0.0317, 0.7493], ["Si", 0.3757, 0.1844, 0.9125], ["O", 0.4199, 0.3831, 0.9811], ["O", 0.0687, 0.1899, 0.4633], ["Si", 0.2693, 0.7838, 0.9546], ["Si", 0.1261, 0.5967, 0.7406], ["La", 0.8311, 0.9548, 0.7004], ["O", 0.1494, 0.1588, 0.7358], ["O", 0.9845, 0.5653, 0.6293], ["O", 0.6027, 0.7026, 0.9051], ["O", 0.9652, 0.9987, 0.6453], ["O", 0.6458, 0.2726, 0.9581], ["La", 0.8088, 0.5243, 0.5139], ["Si", 0.3147, 0.5292, 0.6349], ["Si", 0.1038, 0.1509, 0.9244], ["Si", 0.9266, 0.1295, 0.7786], ["O", 0.0024, 0.4474, 0.8289], ["O", 0.2115, 0.4443, 0.6161], ["La", 0.5888, 0.3905, 0.6439], ["Si", 0.0721, 0.3398, 0.8095], ["O", 0.3871, 0.7999, 0.9789], ["Si", 0.8689, 0.5316, 0.6042], ["La", 0.5297, 0.695, 0.5771], ["O", 0.2336, 0.9758, 0.7739], ["La", 0.3206, 0.4072, 0.5486], ["O", 0.4496, 0.8733, 0.583], ["O", 0.2111, 0.2982, 0.6749], ["O", 0.6444, 0.1061, 0.744], ["O", 0.2801, 0.6809, 0.5018], ["O", 0.0274, 0.295, 0.6318], ["Si", 0.7752, 0.2615, 0.9432], ["Si", 0.7886, 0.4837, 0.8952], ["La", 0.1174, 0.4519, 0.8884], ["O", 0.0979, 0.6072, 0.4615], ["Si", 0.9843, 0.2667, 0.4926], ["O", 0.9015, 0.5696, 0.9045], ["Si", 0.2006, 0.7063, 0.8727], ["O", 0.0326, 0.8496, 0.5614], ["O", 0.1252, 0.7111, 0.7106], ["O", 0.4494, 0.4834, 0.772], ["O", 0.9624, 0.3981, 0.4782], ["La", 0.8335, 0.9937, 0.8787], ["O", 0.6274, 0.96, 0.873], ["O", 0.5086, 0.3459, 0.5712], ["O", 0.9342, 0.0421, 0.5632], ["O", 0.4357, 0.154, 0.9548], ["O", 0.8633, 0.6402, 0.5709], ["O", 0.8049, 0.1256, 0.935], ["O", 0.0563, 0.2591, 0.537], ["O", 0.6667, 0.8099, 0.5321], ["O", 0.0792, 0.9548, 0.711], ["Si", 0.1729, 0.1849, 0.5464], ["La", 0.218, 0.0044, 0.8463], ["Si", 0.5802, 0.4143, 0.537], ["O", 0.4881, 0.5147, 0.919], ["O", 0.1525, 0.0497, 0.5473], ["O", 0.5853, 0.6279, 0.9835], ["O", 0.2126, 0.9076, 0.9494], ["O", 0.6115, 0.51, 0.7029], ["O", 0.81, 0.0877, 0.8042], ["La", 0.4105, 0.8894, 0.7536], ["O", 0.5935, 0.1237, 0.8231], ["O", 0.8635, 0.2126, 0.5042], ["La", 0.8974, 0.6224, 0.8106], ["O", 0.8067, 0.3471, 0.9041], ["O", 0.3145, 0.8341, 0.6899], ["La", 0.5325, 0.0039, 0.5399], ["O", 0.2593, 0.4528, 0.4799], ["O", 0.6638, 0.7224, 0.7128], ["Si", 0.3927, 0.4264, 0.935], ["O", 0.1975, 0.0408, 0.6459], ["O", 0.7066, 0.059, 0.5719], ["O", 0.8983, 0.1364, 0.7306], ["O", 0.9377, 0.7583, 0.9556], ["La", 0.5458, 0.7619, 0.8426], ["O", 0.1805, 0.6939, 0.9806], ["O", 0.0549, 0.5061, 0.7133], ["O", 0.8563, 0.3183, 0.9802], ["O", 0.4286, 0.1807, 0.7574], ["O", 0.7071, 0.0028, 0.6475], ["La", 0.0917, 0.6738, 0.5863], ["O", 0.421, 0.9216, 0.4788]]}, "definitions": "The barrier for holes is the channel's valence edge less the insulator's, and that for electrons is the insulator's conduction edge less the channel's. By our own rule, the glass's valence edge passes over one filled level for every 20 anions, which in oxides usually puts it 0.2 to 0.7 eV under the highest, and with nitrogen can put it further. Its conduction edge passes over up to as many empty levels that are spread over fewer than ten atoms.", "run_times": ["r²SCAN and HSE06 on the channel's crystal in our DFT code (8 atoms): 279 s on 16 vCPUs (AMD EPYC).", "melt, quench and vibrations of the glass with PET-MAD, 6 runs (112 atoms): 1,949 to 2,708 s each on 4 vCPUs (AMD EPYC).", "r²SCAN relaxation of the glass in our DFT code, 6 runs (112 atoms): 209 to 543 s each on 16 vCPUs (AMD EPYC).", "levels of the glass in our DFT code, once with HSE06 and twice with dielectric-dependent PBE0, 6 runs (112 atoms): 307 to 638 s each on 16 vCPUs (AMD EPYC).", "melt and quench of the insulator on the channel with PET-MAD, 10 runs (240 atoms): 573 to 1,141 s each on 16 vCPUs (AMD EPYC, Intel Xeon).", "r²SCAN relaxation of the stack in our DFT code, 10 runs (240 atoms): 208 to 1,021 s each on 16 vCPUs (AMD EPYC, Intel Xeon)."]}